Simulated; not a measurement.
{"formula": "ScInIrO6", "space_group": "P-31c", "property": "relaxed structure and formation energy", "method": {"name": "r²SCAN", "program": "dft", "known_error": "On oxides and halides in our tests, it missed measured formation enthalpies by 0.07 eV per atom and volumes by 1% on average. Its competing phases and elements may have used any of our builds. Put on one zero, their energies agreed within 0.13 meV per atom in nine of ten, but about one magnetic run in fifty ended in another state."}, "notes": ["A learned potential took the relaxation's first steps, and DFT finished it. No distortion of lower symmetry was looked for, except any that an order of spins or orbitals brings, so the crystal may be unstable against one.", "The values with spin–orbit coupling rest on a further run, with no atom moved and the spins started along c. All the others leave it out.", "The hull is built from a list of measured and predicted phases of these elements, in the same method. Most of those were relaxed by a learned potential and then loosely by DFT, which in a few left the potential's cell as it was.", "In our tests the cohesive energies of 22 transition metals missed by 0.4 eV per atom on average, and a compound carries its elements' errors in proportion.", "Our list of phases has no other structure of this formula, so none was compared.", "Its gap is called direct or indirect in the zone of the magnetic cell, which is twice as large as the crystal's primitive cell and folds its bands.", "The magnetic orders were compared without spin–orbit coupling, which is strong on Ir, and can change which is lowest.", "r²SCAN can choose the wrong magnetic order, or give one to a crystal that really has none."], "caution": "Some of these results are doubtful; see the notes after them.", "structure": {"cell": {"a": 5.212, "c": 9.074}, "sites": [["Sc", "2c", "1/3", "2/3", 0.25], ["In", "2b", 0, 0, 0], ["Ir", "2d", "2/3", "1/3", 0.25], ["O", "12i", 0.0226, 0.3613, 0.6321]], "relaxed_in": "r²SCAN", "before_relaxation": {"source": "a calculated one from the Alexandria database", "space_group": "P-31c", "cell": {"a": 5.269, "c": 9.212}, "sites": [["Sc", "2c", "1/3", "2/3", 0.25], ["In", "2b", 0, 0, 0], ["Ir", "2d", "2/3", "1/3", 0.25], ["O", "12i", 0.0206, 0.3618, 0.632]]}}, "values": {"formation_energy_eV_per_atom": -1.838, "energy_above_hull_meV_per_atom": 67, "cohesive_energy_eV_per_atom": 5.24, "band_gap_eV": 0.56, "gap_is_direct": false, "least_direct_gap_eV": 0.67, "density_g_per_cm3": 6.97, "volume_Å3_per_atom": 11.86, "magnetic_order": "antiferromagnetic", "net_moment_μB_per_formula_unit": 0.0, "formation_energy_with_spin_orbit_eV_per_atom": -1.847, "band_gap_with_spin_orbit_eV": 0.49, "dimensions_of_bonding": 3, "is_polar": false, "nearest_neighbours_Å": {"Ir–O": 1.93, "Sc–O": 2.08, "In–O": 2.19}, "neighbours": {"Sc": "6 O at 2.08 Å [ScO₆ octahedron, angles 79 to 96°]", "In": "6 O at 2.19 Å [InO₆ octahedron]", "Ir": "6 O at 1.93 Å [IrO₆ octahedron]", "O": "1 Ir at 1.93 Å, 1 Sc at 2.08 Å and 1 In at 2.19 Å"}, "shortest_distances_of_other_pairs_Å": {"Sc–Ir": 3.01, "Sc–In": 3.77, "In–Ir": 3.77}, "lowest_mixture_of_other_formulas": [{"formula": "IrO2", "space_group": "P4_2/mnm", "share_of_atoms": 0.333, "formation_energy_eV_per_atom": -0.949, "structure_is_from": "the Materials Project"}, {"formula": "In2O3", "space_group": "Ia-3", "share_of_atoms": 0.278, "formation_energy_eV_per_atom": -1.851, "structure_is_from": "the Materials Project"}, {"formula": "Sc2O3", "space_group": "Ia-3", "share_of_atoms": 0.278, "formation_energy_eV_per_atom": -3.857, "structure_is_from": "the Materials Project"}, {"formula": "O2", "space_group": "C2/m", "share_of_atoms": 0.111, "formation_energy_eV_per_atom": -0.028, "structure_is_from": "the Materials Project"}], "energy_above_that_mixture_meV_per_atom": 67}, "notes_on_the_results": {"notes": ["Through its 6 O, Sc shares edges with 3 Ir, and corners with 6 In. Through its 6 O, In shares corners with 6 Sc and 6 Ir. Through its 6 O, Ir shares edges with 3 Sc, and corners with 6 In.", "The formation energy is relative to hcp Sc (ferromagnetic in r²SCAN, unlike the real metal; the moments lower that metal by about 40 meV per Sc atom), tetragonal In, fcc Ir and O₂ molecules.", "The magnetic order is undecided, since the states that were compared may fill their orbitals differently.", "Without a U, the gap in r²SCAN of a compound with moments on an open d shell can be several times too narrow."]}, "run_times": {"relaxation_and_ground_state": ["The learned potential PET-MAD, first guess at the structure, which DFT may not use (18 atoms): 11 s on 4 vCPUs (Intel Xeon).", "r²SCAN single point, 4 runs (18 atoms): from 10 s (48 k-points, spin-polarised) to 25 s (144 k-points, spin-polarised, light settings) on 4 vCPUs (AMD EPYC), summing to 64 s.", "r²SCAN single point, 7 runs (spin-polarised): from 9 s (18 atoms, 196 k-points) to 29 s (36 atoms, 72 k-points, light settings) on 16 vCPUs (AMD EPYC), summing to 2.1 min.", "r²SCAN relaxation, 2 runs (spin-polarised): 14 s (18 atoms, 144 k-points, 6 steps) and 28 s (36 atoms, 54 k-points, 5 steps) on 16 vCPUs (AMD EPYC).", "r²SCAN single point with band energies, 4 runs (36 atoms, spin-polarised): from 24 s (90 k-points, bands at 17 k-points) to 64 s (90 k-points, bands at 114 k-points) on 16 vCPUs (AMD EPYC), summing to 2.6 min.", "r²SCAN+SOC single point with band energies (36 atoms, 45 k-points, bands at 13 k-points): 5.0 min on 16 vCPUs (AMD EPYC).", "Together these used 2.9 vCPU-hours."]}}